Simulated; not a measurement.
{"formula": "RhGaSb", "space_group": "F-43m", "property": "relaxed structure and formation energy", "method": {"name": "r²SCAN", "program": "dft", "known_error": "On compounds other than oxides and halides in our tests, it missed measured formation enthalpies by 0.06 eV per atom and volumes by 1.6% on average. Its competing phases and elements may have used any of our builds. Put on one zero, their energies agreed within 0.13 meV per atom in nine of ten, but about one magnetic run in fifty ended in another state."}, "notes": ["A learned potential took the relaxation's first steps, and DFT finished it. No distortion of lower symmetry was looked for, except any that an order of spins or orbitals brings, so the crystal may be unstable against one.", "The values with spin–orbit coupling rest on a further run, with no atom moved. All the others leave it out.", "The hull is built from a list of measured and predicted phases of these elements, in the same method. Most of those were relaxed by a learned potential and then loosely by DFT, which in a few left the potential's cell as it was.", "In our tests the cohesive energies of 22 transition metals missed by 0.4 eV per atom on average, and a compound carries its elements' errors in proportion.", "The states at the Fermi level are averaged over about 0.1 eV.", "The formation energy is relative to fcc Rh, α-Ga and rhombohedral Sb.", "Our list of phases has no other structure of this formula, so none was compared."], "structure": {"cell": {"a": 6.127}, "sites": [["Rh", "4a", 0, 0, 0], ["Ga", "4c", 0.25, 0.25, 0.25], ["Sb", "4d", 0.75, 0.75, 0.75]], "relaxed_in": "r²SCAN", "before_relaxation": {"source": "a calculated one from the Open Quantum Materials Database", "space_group": "F-43m", "cell": {"a": 6.188}, "sites": [["Rh", "4a", 0, 0, 0], ["Ga", "4c", 0.25, 0.25, 0.25], ["Sb", "4d", 0.75, 0.75, 0.75]]}}, "values": {"formation_energy_eV_per_atom": -0.441, "energy_above_hull_meV_per_atom": 118, "cohesive_energy_eV_per_atom": 4.05, "band_gap_eV": 0.0, "states_at_fermi_level_per_eV_per_atom": 0.38, "unenhanced_sommerfeld_coefficient_mJ_per_K2_per_mol_of_atoms": 0.88, "density_g_per_cm3": 8.5, "volume_Å3_per_atom": 19.17, "magnetic_order": "none", "formation_energy_with_spin_orbit_eV_per_atom": -0.436, "band_gap_with_spin_orbit_eV": 0.0, "states_at_fermi_level_with_spin_orbit_per_eV_per_atom": 0.36, "dimensions_of_bonding": 3, "is_polar": false, "nearest_neighbours_Å": {"Rh–Ga": 2.65, "Rh–Sb": 2.65}, "neighbours": {"Rh": "4 Ga at 2.65 Å and 4 Sb at 2.65 Å", "Ga": "4 Rh at 2.65 Å and 6 Sb at 3.06 Å", "Sb": "4 Rh at 2.65 Å and 6 Ga at 3.06 Å"}, "lowest_mixture_of_other_formulas": [{"formula": "Rh3Ga5", "space_group": "P-1", "share_of_atoms": 0.444, "formation_energy_eV_per_atom": -0.633, "structure_is_from": "the Materials Project"}, {"formula": "RhSb3", "space_group": "Im-3", "share_of_atoms": 0.444, "formation_energy_eV_per_atom": -0.443, "structure_is_from": "the Materials Project"}, {"formula": "RhGa", "space_group": "Pm-3m", "share_of_atoms": 0.111, "formation_energy_eV_per_atom": -0.727, "structure_is_from": "the Materials Project"}], "energy_above_that_mixture_meV_per_atom": 118}, "notes_on_the_results": {"notes": ["No lower state came from starting with parallel spins."]}, "run_times": {"relaxation_and_ground_state": ["The learned potential PET-MAD, first guess at the structure, which DFT may not use (3 atoms): 8 s on 4 vCPUs (Intel Xeon).", "r²SCAN single point, 4 runs (3 atoms): from 4 s (8×8×8 k-mesh, spin-polarised, light settings) to 6 s (6×6×6 k-mesh, spin-polarised) on 4 vCPUs (AMD EPYC), summing to 20 s.", "r²SCAN relaxation, 2 runs (3 atoms, 4 steps): 6 s (9×9×9 k-mesh) and 10 s (15×15×15 k-mesh) on 4 vCPUs (AMD EPYC).", "r²SCAN single point with band energies (3 atoms, 9×9×9 k-mesh, bands at 132 k-points): 9 s on 4 vCPUs (AMD EPYC).", "r²SCAN single point with density of states (3 atoms, 13×13×13 k-mesh): 9 s on 4 vCPUs (AMD EPYC).", "r²SCAN+SOC single point with density of states (3 atoms, 13×13×13 k-mesh): 17 s on 4 vCPUs (AMD EPYC).", "Together these used 5.3 vCPU-minutes."]}}